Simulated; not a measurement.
{"formula": "BaMnH2Cl8", "space_group": "C2/m", "property": "electric field gradients and quadrupole couplings", "method": {"name": "r²SCAN+U+rVV10 (U = 1.7 eV on Mn)", "program": "dft", "known_error": "In our tests on 74 crystals, none a known magnet or with a U, 83 quadrupole couplings lay typically 10% from the measured ones, but small ones can be far off, and in four salts with nearly degenerate d orbitals Fe's Mössbauer splittings were mostly 1.6 to 3 times too large."}, "notes": ["The gradients are for atoms at rest. Vzz is the tensor's principal value of largest size. A coupling is the size of eQVzz/h, for the isotope's tabulated quadrupole moment Q (Stone, IAEA, INDC(NDS)-0833, 2021). A site's number counts its element's sites in the structure's order.", "The gradients are those of the magnetic state, whose order, uneven filling of the orbitals or slight distortion can give a site a gradient or an asymmetry that the structure's symmetry forbids. Where it makes a site's atoms differ, the largest is given. An NQR line leaves out the hyperfine field of that order, which would split it.", "Our tests had no ²H.", "The remaining notes are on the crystal's structure and ground state.", "In our tests on five chlorides and bromides, the gap in r²SCAN with a U was up to 1.5 eV too narrow.", "r²SCAN+U+rVV10 can choose the wrong magnetic order, or give one to a crystal that really has none."], "structure": {"cell": {"a": 10.228, "b": 6.752, "c": 8.305, "beta": 102.78}, "sites": [["Ba", "2a", 0, 0, 0], ["Mn", "2c", 0, 0, 0.5], ["H", "4i", 0.2764, 0, 0.7652], ["Cl", "4i", 0.2272, 0, 0.5364], ["Cl", "4i", 0.3147, 0, 0.936], ["Cl", "8j", -0.0172, 0.2432, 0.3042]], "relaxed_in": "r²SCAN+U+rVV10 (U = 1.7 eV on Mn)", "starting_structure": "a calculated one from the Alexandria database"}, "values": {"sites": {"Ba": {"Vzz_1e21_V_per_m2": -17.3, "asymmetry": 0.57, "isotope": "137Ba", "quadrupole_coupling_size_MHz": 98.5, "highest_NQR_line_MHz": 51.9}, "Mn": {"Vzz_1e21_V_per_m2": -1.77, "asymmetry": 0.43, "isotope": "55Mn", "quadrupole_coupling_size_MHz": 14.1, "highest_NQR_line_MHz": 4.11}, "H": {"Vzz_1e21_V_per_m2": 1.14, "asymmetry": 0.05, "isotope": "2H", "quadrupole_coupling_size_MHz": 0.079, "highest_NQR_line_MHz": 0.06}, "Cl1": {"Vzz_1e21_V_per_m2": 18.2, "asymmetry": 0.79, "Vzz_axis": "at 74° to the line to its nearest atom, an H", "isotope": "35Cl", "quadrupole_coupling_size_MHz": 36.0, "highest_NQR_line_MHz": 19.8}, "Cl2": {"Vzz_1e21_V_per_m2": 20.6, "asymmetry": 0.04, "Vzz_axis": "towards a neighbouring H", "isotope": "35Cl", "quadrupole_coupling_size_MHz": 40.7, "highest_NQR_line_MHz": 20.4}, "Cl3": {"Vzz_1e21_V_per_m2": 19.1, "asymmetry": 0.19, "Vzz_axis": "towards a neighbouring Mn", "isotope": "35Cl", "quadrupole_coupling_size_MHz": 37.7, "highest_NQR_line_MHz": 19.0}}}, "ground_state": {"method": "r²SCAN+U+rVV10", "program": "dft", "energy_above_hull_meV_per_atom": 58, "magnetic_order": "antiferromagnetic"}, "notes_on_the_results": {"notes": ["By Löwdin's projections, Cl1's p orbital along the axis of Vzz holds 1.60 electrons, and the two across it 1.88 each on average; Cl2's p orbital along the axis of Vzz holds 1.49 electrons, and the two across it 1.92 each on average; Cl3's p orbital along the axis of Vzz holds 1.61 electrons, and the two across it 1.90 each on average. These counts move charge from anions to cations, so they compare only between sites with like neighbours, and to about 0.03 electron. In our tests such counts followed large changes of a gradient, but not always those of about 10%."]}, "run_times": {"this_property": ["r²SCAN+U+rVV10 single point with electric field gradients (24 atoms, 72 k-points, spin-polarised): 86 s on 16 vCPUs (Intel Xeon).", "r²SCAN+U+rVV10 single point (24 atoms, 72 k-points, spin-polarised): 86 s on 16 vCPUs (Intel Xeon).", "Together these used 46 vCPU-minutes."]}}